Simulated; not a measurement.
{"property": "core-level binding energies and their shifts (XPS)", "surface": "bare Mo(110)", "species": "What this step leaves on the surface.", "step": "Further dissociation, on bare Mo(110): first MoCl₅ dissociates at its bond to Cl; and in this step the fragment gives Cl to the face", "equation": "MoCl₄* → MoCl₃* + Cl*", "notation": "A star marks what is bound to the surface.", "molecules": ["MoCl₅, molybdenum pentachloride"], "structure_from": "r²SCAN+rVV10 in our DFT code relaxed it, after a search with a learned potential. Nothing here shows that the step occurs, and the product may have lower forms.", "series": ["Core levels after a step on several surfaces: first MoCl₅ dissociates at its bond to Cl; and in this step the fragment gives Cl to the face, changing the surface", "Core levels after a step on bare Mo(110): first MCl₅ dissociates at its bond to Cl; and in this step the fragment gives Cl to the face, changing the central atom M", "Core levels after a step on bare Mo(110): first a precursor of Mo dissociates at its bond to Cl; and in this step the fragment gives Cl to the face, changing the rest of the precursor", "Core levels after a step on bare Mo(110): MoCl₅ loses one Cl after another, the first as it arrives from the gas, changing the number of ligands already lost"], "slab": "The slab was cut from the bulk crystal, with 4 atomic layers. The lowest 2 are held at the bulk's places. Here its cell has 65 Mo and 5 Cl in all, on 1.12 nm², which makes 0.89 of the added species per nm².", "definition": "A binding energy is the energy that takes one electron out of that atom's core shell, with the other electrons relaxed and the nuclei held, as in the main line of an X-ray photoelectron spectrum (XPS). It counts from the Fermi level. For a shift from a gas, the clean face's work function is added. A shift is this line less the other, so that a positive one is a higher binding energy. Its initial-state part is the change in the depth of the shell's Kohn–Sham level without a hole, and its final-state part is the rest, which is negative where the hole is better screened. Satellites, multiplets and vibrations are left out.", "method": "Plane-wave PAW DFT in VASP 6.6.1, in r²SCAN, RPBE and PBEsol, all on that one structure, with a cutoff of 450 eV, real-space projectors, Gaussian smearing of 0.15 eV, a Γ-centred 3×3 mesh, and the Coulomb kernel cut off across the vacuum. The PAW files are Mo_sv and Cl_GW. Each energy is the difference of two self-consistent total energies, with and without the hole (ΔSCF). The hole is spherical and has no spin, and the rest of the core is frozen. The runs have no spin. The electron goes to the Fermi level. Our own classical correction, for a charge and its mirror image with the calculated dipole, takes out the repulsion of the hole's periodic images. Charges are Bader's, from critic2, and count the hole's own. They're only a rough guide to a shift, since a hole makes its atom's basin swell, and the border between two atoms of one element moves easily. So a species' gain of Bader electrons overstates what the hole draws from the slab, most of all where its atom is bonded to the surface. A bond here is a distance within about 0.4 Å of the sum of two covalent radii.", "scale": "The calculation gives only differences, so each functional is made to match one measured line of each element, which no shift depends on: Mo 3d5/2 at 227.9 eV from the Fermi level in molybdenum (as given by the X-Ray Data Booklet); Cl 2p3/2 at 207.39 eV in HCl gas (as given by Beach, 1985).", "known_errors": "Our lab check was on faces of metals, clean and with atoms or small molecules. r²SCAN missed 19 measured shifts of the substrate's own top atoms by 0.07 eV on average, or 20% of their mean size (RPBE by 0.06 eV and PBEsol by 0.06 eV), and by 0.1 at most, and had the right sign in 15 of the 15 of 0.2 eV or more. It missed 34 binding energies by 0.20 eV on average, or 0.05% (RPBE by 0.26 eV and PBEsol by 0.27 eV), and by 0.7 at most. In a change of those from one species or surface to another it missed by 0.29 eV, or 23% of the changes' mean size. That met our own marks. It had no case like this one, with such a species on this sort of substrate, so these values' errors may be larger. A transition metal's own line in a compound is less sure: r²SCAN missed 6 measured shifts of Ti, Cr, Fe and Co between gases by 0.45 eV on average, or 18% (HSE06 by 0.30 eV). On the molecules by which we chose the PAW files, r²SCAN's shifts differed on average from those of all-electron PySCF, whose whole core relaxes, by 0.17 eV for Mo (3%; 4 molecules; 0.04 eV in the final-state part alone) and 0.09 eV for Cl (3%; 7 molecules; 0.03 eV in the final-state part alone). In tests on Al, Cu or Ru, a line moved by 0.02 eV on average and 0.07 at most with the holes twice as far apart, at the same coverage (6 holes, in PBEsol); by 0.01 eV on average and 0.02 at most with a finer k-mesh (6 holes, in PBEsol); by 0.04 eV on average and 0.14 at most with a cutoff of 600 eV and exact projectors (6 holes, in r²SCAN). At the top of a tall species the holes' distance moved one by 0.11 eV. No thicker slab of a metal was tested. No shift of a surface species from a free molecule was checked against measurements, and such a one also has the error of the face's vacuum level. The lines are for this coverage, and include the field of the species in the other cells. In three PBEsol tests outside metals, a quarter of the coverage moved a line by 0.14 to 0.37 eV, or 14 to 27% of the species' change to the vacuum level. A line also depends on its structure: bonds 0.02 Å shorter moved one molecule's Hf 4f by 0.22 eV.", "doubts_on_the_structure": ["Each line's atom is described by its bonds in the structure that was used."], "substrate": {"about": "Its own lines are of a hole in a supercell of 64 atoms of the bulk crystal, at the slab's calculated lattice. The scales' crystals have lattices of their own, so even a pure metal's line can differ a little from the one that sets its scale.", "binding_energy_eV": {"Mo 3d5/2": {"r²SCAN": 227.9, "RPBE": 227.9, "PBEsol": 227.9}}, "clean_face's_work_function_eV": {"r²SCAN": 4.63, "RPBE": 4.45, "PBEsol": 4.74}, "work_function_with_the_species_in_r²SCAN_eV": 4.34}, "lines": [{"line": "Mo 3d5/2", "atom": "Mo1", "which_is": "Mo in Cl3Mo, bonded to 3 Cl, and to 3 Mo of the surface", "atoms_like_it_with_itself": 1, "bond_lengths_ang": {"Cl": [2.46, 2.56, 2.58], "surface Mo": [2.4, 2.51, 2.72]}, "height_over_the_clean_face's_outermost_heavy_atom_ang": 1.9, "binding_energy_eV": {"r²SCAN": 227.62, "RPBE": 227.62, "PBEsol": 227.64}, "shifts": [{"from": "the substrate's own line", "eV": {"r²SCAN": -0.27, "RPBE": -0.28, "PBEsol": -0.26}, "initial-state_part_in_r²SCAN_eV": -0.04, "final-state_part_in_r²SCAN_eV": -0.23}, {"from": "free Mo(CO)6's Mo bonded to 6 C", "eV": {"r²SCAN": -2.59, "RPBE": -2.65, "PBEsol": -2.41}, "initial-state_part_in_r²SCAN_eV": 0.55, "final-state_part_in_r²SCAN_eV": -3.14}], "in_r²SCAN": {"bader_charge_without_and_with_the_hole_e": [0.6, 0.27], "species'_gain_of_bader_electrons_with_the_hole": 1.24, "correction_for_the_hole's_images_already_included_eV": 0.0}}, {"line": "Cl 2p3/2", "atom": "Cl2", "which_is": "Cl, bonded to 3 Mo of the surface", "atoms_like_it_with_itself": 2, "bond_lengths_ang": {"surface Mo": [2.43, 2.59, 2.63]}, "height_over_the_clean_face's_outermost_heavy_atom_ang": 2.0, "binding_energy_eV": {"r²SCAN": 199.3, "RPBE": 199.32, "PBEsol": 199.37}, "shifts": [{"from": "free HCl's Cl bonded to H", "eV": {"r²SCAN": -3.45, "RPBE": -3.62, "PBEsol": -3.28}, "initial-state_part_in_r²SCAN_eV": 0.87, "final-state_part_in_r²SCAN_eV": -4.32}], "in_r²SCAN": {"bader_charge_without_and_with_the_hole_e": [-0.62, -0.1], "species'_gain_of_bader_electrons_with_the_hole": 0.57, "range_of_the_like_atoms'_initial-state_shifts_from_this_one_eV": [0.0, 0.06], "correction_for_the_hole's_images_already_included_eV": 0.0}}, {"line": "Cl 2p3/2", "atom": "Cl3", "which_is": "Cl in Cl3Mo, bonded to Mo, and to 3 Mo of the surface", "atoms_like_it_with_itself": 1, "bond_lengths_ang": {"Mo": [2.56], "surface Mo": [2.54, 2.77, 2.82]}, "height_over_the_clean_face's_outermost_heavy_atom_ang": 2.2, "binding_energy_eV": {"r²SCAN": 199.56, "RPBE": 199.57, "PBEsol": 199.61}, "shifts": [{"from": "free HCl's Cl bonded to H", "eV": {"r²SCAN": -3.19, "RPBE": -3.37, "PBEsol": -3.04}, "initial-state_part_in_r²SCAN_eV": 1.18, "final-state_part_in_r²SCAN_eV": -4.37}], "in_r²SCAN": {"bader_charge_without_and_with_the_hole_e": [-0.65, -0.12], "species'_gain_of_bader_electrons_with_the_hole": 0.65, "correction_for_the_hole's_images_already_included_eV": 0.0}}, {"line": "Cl 2p3/2", "atom": "Cl4", "which_is": "Cl in Cl3Mo, bonded to Mo, and to 2 Mo of the surface", "atoms_like_it_with_itself": 1, "bond_lengths_ang": {"Mo": [2.58], "surface Mo": [2.59, 2.64]}, "height_over_the_clean_face's_outermost_heavy_atom_ang": 2.3, "binding_energy_eV": {"r²SCAN": 199.16, "RPBE": 199.19, "PBEsol": 199.23}, "shifts": [{"from": "free HCl's Cl bonded to H", "eV": {"r²SCAN": -3.59, "RPBE": -3.75, "PBEsol": -3.42}, "initial-state_part_in_r²SCAN_eV": 0.69, "final-state_part_in_r²SCAN_eV": -4.28}], "in_r²SCAN": {"bader_charge_without_and_with_the_hole_e": [-0.65, -0.1], "species'_gain_of_bader_electrons_with_the_hole": 0.62, "correction_for_the_hole's_images_already_included_eV": -0.01}}, {"line": "Cl 2p3/2", "atom": "Cl5", "which_is": "Cl in Cl3Mo, bonded to Mo, and to Mo of the surface", "atoms_like_it_with_itself": 1, "bond_lengths_ang": {"Mo": [2.46], "surface Mo": [2.51]}, "height_over_the_clean_face's_outermost_heavy_atom_ang": 2.6, "binding_energy_eV": {"r²SCAN": 198.61, "RPBE": 198.65, "PBEsol": 198.7}, "shifts": [{"from": "free HCl's Cl bonded to H", "eV": {"r²SCAN": -4.14, "RPBE": -4.29, "PBEsol": -3.95}, "initial-state_part_in_r²SCAN_eV": 0.09, "final-state_part_in_r²SCAN_eV": -4.23}], "in_r²SCAN": {"bader_charge_without_and_with_the_hole_e": [-0.61, -0.06], "species'_gain_of_bader_electrons_with_the_hole": 0.72, "correction_for_the_hole's_images_already_included_eV": -0.01}}, {"line": "Mo 3d5/2", "atom": "Mo6", "which_is": "surface Mo bonded to 10 Mo, and to Mo and Cl of the species", "atoms_like_it_with_itself": 3, "bond_lengths_ang": {"Mo": "2.66 to 3.20", "species Mo": [2.51], "species Cl": [2.54]}, "height_over_the_clean_face's_outermost_heavy_atom_ang": 0.0, "binding_energy_eV": {"r²SCAN": 227.76, "RPBE": 227.76, "PBEsol": 227.76}, "shifts": [{"from": "the substrate's own line", "eV": {"r²SCAN": -0.14, "RPBE": -0.14, "PBEsol": -0.14}, "initial-state_part_in_r²SCAN_eV": -0.12, "final-state_part_in_r²SCAN_eV": -0.02}], "in_r²SCAN": {"bader_charge_without_and_with_the_hole_e": [0.14, -0.32], "range_of_the_like_atoms'_initial-state_shifts_from_this_one_eV": [-0.06, 0.25], "correction_for_the_hole's_images_already_included_eV": 0.0}}, {"line": "Mo 3d5/2", "atom": "Mo7", "which_is": "surface Mo bonded to 10 Mo, and to 2 Cl of the species", "atoms_like_it_with_itself": 1, "bond_lengths_ang": {"Mo": "2.69 to 3.19", "species Cl": [2.63, 2.77]}, "height_over_the_clean_face's_outermost_heavy_atom_ang": 0.1, "binding_energy_eV": {"r²SCAN": 227.85, "RPBE": 227.83, "PBEsol": 227.85}, "shifts": [{"from": "the substrate's own line", "eV": {"r²SCAN": -0.04, "RPBE": -0.06, "PBEsol": -0.05}, "initial-state_part_in_r²SCAN_eV": 0.18, "final-state_part_in_r²SCAN_eV": -0.22}], "in_r²SCAN": {"bader_charge_without_and_with_the_hole_e": [0.25, -0.17], "correction_for_the_hole's_images_already_included_eV": 0.0}}, {"line": "Mo 3d5/2", "atom": "Mo8", "which_is": "surface Mo bonded to 10 Mo, and to Cl of the species", "atoms_like_it_with_itself": 7, "bond_lengths_ang": {"Mo": "2.63 to 3.21", "species Cl": [2.64]}, "height_over_the_clean_face's_outermost_heavy_atom_ang": 0.1, "binding_energy_eV": {"r²SCAN": 227.75, "RPBE": 227.73, "PBEsol": 227.74}, "shifts": [{"from": "the substrate's own line", "eV": {"r²SCAN": -0.15, "RPBE": -0.16, "PBEsol": -0.16}, "initial-state_part_in_r²SCAN_eV": -0.02, "final-state_part_in_r²SCAN_eV": -0.13}], "in_r²SCAN": {"bader_charge_without_and_with_the_hole_e": [0.08, -0.34], "range_of_the_like_atoms'_initial-state_shifts_from_this_one_eV": [-0.04, 0.12], "correction_for_the_hole's_images_already_included_eV": 0.0}}], "agreement_of_the_functionals": {"shifts_whose_sign_they_agree_on": 8, "shifts_whose_sign_they_disagree_on": 0, "other_shifts_within_0.1_eV_of_zero_in_one_or_more": 1, "their_mean_span": "0.18 eV, or 9% of the shifts' mean size"}, "clean_face's_top_atoms'_binding_energies_in_r²SCAN_eV": ["Mo bonded to 10 Mo, 0.0 Å deep: 227.71", "Mo bonded to 14 Mo, 2.1 Å deep: 228.03"], "structure": {"about": "In Å, with z along the outward normal. The atoms with lines are numbered, and the rest of the species and the slab's nearest atoms follow.", "cell_ang": [[10.891, 0.0, 0.0], [-3.63, 10.268, 0.0], [0.0, 0.0, 20.0]], "atoms": ["Mo1 0.00 0.00 0.00", "Cl2 -2.15 3.85 0.03", "Cl3 -2.55 0.19 0.23", "Cl4 2.53 -0.42 0.31", "Cl5 0.58 2.28 0.71", "Mo6 -1.47 -0.57 -1.95", "Mo7 -2.44 2.03 -1.84", "Mo8 4.01 -0.57 -1.87", "Cl -2.11 -3.97 0.01", "Mo 1.27 -0.57 -1.95", "Mo -3.35 4.62 -1.94", "Mo 0.41 2.01 -1.79", "Mo -3.39 -3.07 -1.95", "Mo -2.35 -5.67 -1.91", "Mo -0.57 -3.10 -1.86", "Mo -0.56 4.59 -1.88", "Mo -4.25 -0.50 -1.91", "Mo -0.58 0.75 -4.08", "Mo -2.42 -1.84 -4.09", "Mo 4.85 -3.11 -1.95", "Mo -5.13 2.07 -1.96", "Mo -1.48 3.30 -4.03", "Mo 4.87 0.74 -4.08", "Mo 3.05 -1.82 -4.09", "Mo -3.32 0.74 -4.09", "Mo 3.06 2.07 -1.99", "Mo 0.30 -1.83 -4.13", "Mo 5.75 -1.81 -4.09", "Mo -4.21 3.31 -4.07", "Mo 2.14 -3.14 -1.98", "Mo 2.14 0.77 -4.10"]}, "run_times": ["the ground state of a slab in VASP, in PBEsol and then RPBE and then r²SCAN (70 atoms): 2,714 s on 16 vCPUs (AMD EPYC).", "a core hole of a slab in VASP, in PBEsol and then RPBE and then r²SCAN, 8 runs (70 atoms): 2,041 to 5,142 s each on 16 vCPUs (AMD EPYC, Intel Xeon)."]}